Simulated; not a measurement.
{"series": "Guests on Al's site in AlP (F-43m)", "what_changes": "the guest", "about": "These values are gathered from the members' own records, and the series may have further members that aren't given here. A pair of members is compared in the methods that have both. The methods disagree on it if two put it in opposite orders, each by more than any stated margin, and it's otherwise too close to tell if one is within that margin. Signs are counted likewise. A percentage is null where the mean size is within the margin. Agreement between methods doesn't show that they're right.", "quantities": [{"quantity": "the donor level, at which it stops being positive, in eV below the conduction-band bottom", "methods_and_checks": ["Each member is one guest atom in a supercell at one k-point, corrected for the cell's size, and usually by a larger cell in r²SCAN, which in narrow gaps has four. With VASP its structures were searched for in PBEsol and relaxed in r²SCAN, with rVV10 where that is named. The hybrids HSE06 and DD-RSH-CAM, in our DFT code, start mainly from those and from each other's, and r²SCAN's levels are set against HSE06's band edges, so the three aren't independent. Spin–orbit coupling is left out. Where an element has several sites, members may be on different ones. A value that isn't settled is left out, and the members' own records have further doubts. On 104 measured levels r²SCAN was 14% of the gap off on average, which passed our mark. It missed on 3d metals on a site and in Ge. On 105 measured levels HSE06 was 13% of the gap off on average, which passed our mark. It missed on 3d metals on a site, on interstitials and in Ge. On 98 measured levels DD-RSH-CAM was 16% of the gap off on average, which passed our mark. It missed on 3d metals on a site, on interstitials, in Ge, on single acceptors, on interstitial hydrogen and on 3d metals. The tests of the method as it's run here weren't blind: the calculation, and our rules for which values count, were refined after results on those cases had been seen, though nothing was fitted to them. In earlier blind tests against measurement, all three passed our mark on hydrogen and missed it on single donors, and r²SCAN passed it on 3d metals and missed it on single acceptors. A level in the gap is never negative, so the tally of signs says nothing here."], "members": [{"member": "Li", "note": "None is counted, though there may be one, in r²SCAN. In HSE06 and DD-RSH-CAM a state came from a start with a further trapped hole, which r²SCAN wasn't given.", "HSE06": 2.27, "DD-RSH-CAM": 2.35}, {"member": "Be", "note": "None was found in r²SCAN and HSE06. It isn't settled in DD-RSH-CAM."}, {"member": "B", "note": "None was found in each method."}, {"member": "C", "note": "It isn't settled in r²SCAN. It was also given starting structures that our other runs suggested, which other members may have lacked.", "HSE06": 0.51, "DD-RSH-CAM": 0.66}, {"member": "Na", "note": "It isn't settled in r²SCAN. It was also given starting structures that our other runs suggested, which other members may have lacked.", "HSE06": 1.93, "DD-RSH-CAM": 2.01}, {"member": "Mg", "note": "None is counted, though there may be one, in r²SCAN and HSE06. It isn't settled in DD-RSH-CAM."}, {"member": "Si", "note": "A hydrogen-like model gives it in HSE06 and DD-RSH-CAM. It isn't settled in r²SCAN. It has no larger supercell.", "HSE06": 0.05, "DD-RSH-CAM": 0.05}, {"member": "K", "note": "It isn't settled in r²SCAN.", "HSE06": 1.6, "DD-RSH-CAM": 1.67}, {"member": "Ca", "note": "It isn't settled in r²SCAN.", "HSE06": 2.08, "DD-RSH-CAM": 2.15}, {"member": "Sc", "note": "None was found in each method."}, {"member": "Ti", "r²SCAN": 0.96, "HSE06": 1.3, "DD-RSH-CAM": 1.6}, {"member": "V", "note": "None was found in DD-RSH-CAM.", "r²SCAN": 1.85, "HSE06": 2.2}, {"member": "Cr", "r²SCAN": 1.43, "HSE06": 1.76, "DD-RSH-CAM": 2.1}, {"member": "Mn", "r²SCAN": 1.84, "HSE06": 2.12, "DD-RSH-CAM": 2.26}, {"member": "Fe", "note": "None is counted, though there may be one, in each method."}, {"member": "Co", "note": "It isn't settled in DD-RSH-CAM.", "r²SCAN": 1.88, "HSE06": 2.23}, {"member": "Ni", "note": "None was found in HSE06. None is counted, though there may be one, in r²SCAN. It isn't settled in DD-RSH-CAM."}, {"member": "Cu", "note": "None is counted, though there may be one, in r²SCAN and DD-RSH-CAM.", "HSE06": 2.21}, {"member": "Zn", "note": "None is counted, though there may be one, in r²SCAN and HSE06. It isn't settled in DD-RSH-CAM."}, {"member": "Ga", "note": "None was found in each method."}, {"member": "As", "r²SCAN": 0.86, "HSE06": 0.86, "DD-RSH-CAM": 0.92}, {"member": "Sr", "note": "It isn't settled in r²SCAN.", "HSE06": 1.85, "DD-RSH-CAM": 1.93}, {"member": "Y", "note": "None is counted, though there may be one, in r²SCAN. It isn't settled in HSE06. It has no larger supercell.", "DD-RSH-CAM": 2.24}, {"member": "Zr", "note": "It rests on a trapped carrier's orbital in r²SCAN.", "r²SCAN": 0.58, "HSE06": 0.45, "DD-RSH-CAM": 0.54}, {"member": "Nb", "r²SCAN": 1.18, "HSE06": 1.28, "DD-RSH-CAM": 1.44}, {"member": "Mo", "r²SCAN": 0.66, "HSE06": 0.83, "DD-RSH-CAM": 0.96}, {"member": "Ru", "r²SCAN": 1.02, "HSE06": 1.15, "DD-RSH-CAM": 1.3}, {"member": "Rh", "note": "It rests on a trapped carrier's orbital in r²SCAN. It has no larger supercell.", "r²SCAN": 1.36, "HSE06": 1.56, "DD-RSH-CAM": 1.67}, {"member": "Pd", "r²SCAN": 1.6, "HSE06": 1.74, "DD-RSH-CAM": 1.9}, {"member": "Ag", "r²SCAN": 1.92, "HSE06": 2.03, "DD-RSH-CAM": 2.1}, {"member": "Cd", "note": "None is counted, though there may be one, in r²SCAN and HSE06. It isn't settled in DD-RSH-CAM."}, {"member": "In", "note": "None was found in each method."}, {"member": "Sn", "note": "A hydrogen-like model gives it in HSE06 and DD-RSH-CAM. It isn't settled in r²SCAN.", "HSE06": 0.05, "DD-RSH-CAM": 0.05}, {"member": "Sb", "r²SCAN": 0.55, "HSE06": 0.6, "DD-RSH-CAM": 0.68}, {"member": "Ba", "r²SCAN": 1.52, "HSE06": 1.46, "DD-RSH-CAM": 1.54}, {"member": "Ce", "r²SCAN": 1.54, "HSE06": 1.82, "DD-RSH-CAM": 1.95}, {"member": "Gd", "note": "It rests on a trapped carrier's orbital in r²SCAN. Its 4f electrons are held in the core. It has no larger supercell.", "r²SCAN": 1.9, "HSE06": 2.05, "DD-RSH-CAM": 2.1}, {"member": "Er", "note": "None is counted, though there may be one, in r²SCAN. It isn't settled in HSE06 and DD-RSH-CAM. Its 4f electrons are held in the core. It has no larger supercell."}, {"member": "Ta", "r²SCAN": 0.9, "HSE06": 0.96, "DD-RSH-CAM": 1.1}, {"member": "W", "r²SCAN": 0.51, "HSE06": 0.64, "DD-RSH-CAM": 0.76}, {"member": "Re", "r²SCAN": 1.25, "HSE06": 1.35, "DD-RSH-CAM": 1.46}, {"member": "Ir", "r²SCAN": 1.14, "HSE06": 1.3, "DD-RSH-CAM": 1.41}, {"member": "Pt", "r²SCAN": 1.42, "HSE06": 1.53, "DD-RSH-CAM": 1.62}, {"member": "Au", "note": "It isn't settled in r²SCAN.", "HSE06": 2.09, "DD-RSH-CAM": 2.2}, {"member": "Pb", "note": "It isn't settled in r²SCAN.", "HSE06": 0.33, "DD-RSH-CAM": 0.38}, {"member": "Bi", "r²SCAN": 0.93, "HSE06": 0.95, "DD-RSH-CAM": 1.0}], "agreement": {"margin": 0.05, "all methods": {"on_each_member's_sign": {"agree": 31, "disagree": 0, "too_close_to_tell": 2}, "on_each_pair's_order": {"agree": 455, "disagree": 17, "too_close_to_tell": 36}}, "DD-RSH-CAM against HSE06": {"on_each_member's_sign": {"agree": 29, "disagree": 0, "too_close_to_tell": 2}, "on_each_pair's_order": {"agree": 431, "disagree": 4, "too_close_to_tell": 30}, "mean_difference": 0.108, "mean_absolute_difference_as_percent_of_the_mean_size": 8.3, "mean_absolute_difference_in_changes_between_members_as_percent_of_their_mean_size": 9.4}, "r²SCAN against HSE06": {"on_each_member's_sign": {"agree": 23, "disagree": 0}, "on_each_pair's_order": {"agree": 222, "disagree": 9, "too_close_to_tell": 22}, "mean_difference": -0.147, "mean_absolute_difference_as_percent_of_the_mean_size": 11.7, "mean_absolute_difference_in_changes_between_members_as_percent_of_their_mean_size": 23.6}}}, {"quantity": "the acceptor level, at which it turns negative, in eV above the valence-band top", "methods_and_checks": ["Each member is one guest atom in a supercell at one k-point, corrected for the cell's size, and usually by a larger cell in r²SCAN, which in narrow gaps has four. With VASP its structures were searched for in PBEsol and relaxed in r²SCAN, with rVV10 where that is named. The hybrids HSE06 and DD-RSH-CAM, in our DFT code, start mainly from those and from each other's, and r²SCAN's levels are set against HSE06's band edges, so the three aren't independent. Spin–orbit coupling is left out. Where an element has several sites, members may be on different ones. A value that isn't settled is left out, and the members' own records have further doubts. On 104 measured levels r²SCAN was 14% of the gap off on average, which passed our mark. It missed on 3d metals on a site and in Ge. On 105 measured levels HSE06 was 13% of the gap off on average, which passed our mark. It missed on 3d metals on a site, on interstitials and in Ge. On 98 measured levels DD-RSH-CAM was 16% of the gap off on average, which passed our mark. It missed on 3d metals on a site, on interstitials, in Ge, on single acceptors, on interstitial hydrogen and on 3d metals. The tests of the method as it's run here weren't blind: the calculation, and our rules for which values count, were refined after results on those cases had been seen, though nothing was fitted to them. In earlier blind tests against measurement, all three passed our mark on hydrogen and missed it on single donors, and r²SCAN passed it on 3d metals and missed it on single acceptors. A level in the gap is never negative, so the tally of signs says nothing here."], "members": [{"member": "Li", "note": "It isn't settled in r²SCAN. In HSE06 and DD-RSH-CAM a state came from a start with a further trapped hole, which r²SCAN wasn't given.", "HSE06": 0.67, "DD-RSH-CAM": 0.81}, {"member": "Be", "note": "A hydrogen-like model gives it in r²SCAN. A spread carrier makes it less sure in HSE06. It isn't settled in DD-RSH-CAM.", "r²SCAN": 0.14, "HSE06": 0.2}, {"member": "B", "note": "None was found in each method."}, {"member": "C", "note": "It isn't settled in r²SCAN. It was also given starting structures that our other runs suggested, which other members may have lacked.", "HSE06": 1.82, "DD-RSH-CAM": 2.01}, {"member": "Na", "note": "It isn't settled in r²SCAN. It was also given starting structures that our other runs suggested, which other members may have lacked.", "HSE06": 0.92, "DD-RSH-CAM": 1.06}, {"member": "Mg", "note": "It rests on a trapped carrier's orbital in r²SCAN. A spread carrier makes it less sure in HSE06. It isn't settled in DD-RSH-CAM.", "r²SCAN": 0.49, "HSE06": 0.4}, {"member": "Si", "note": "None is counted, though there may be one, in each method. It has no larger supercell."}, {"member": "K", "note": "It isn't settled in r²SCAN.", "HSE06": 1.07, "DD-RSH-CAM": 1.19}, {"member": "Ca", "note": "It rests on a trapped carrier's orbital in r²SCAN.", "r²SCAN": 0.78, "HSE06": 0.57, "DD-RSH-CAM": 0.72}, {"member": "Sc", "note": "None was found in each method."}, {"member": "Ti", "r²SCAN": 2.19, "HSE06": 2.12, "DD-RSH-CAM": 2.17}, {"member": "V", "r²SCAN": 2.21, "HSE06": 2.05, "DD-RSH-CAM": 2.04}, {"member": "Cr", "r²SCAN": 1.66, "HSE06": 1.39, "DD-RSH-CAM": 1.24}, {"member": "Mn", "r²SCAN": 0.96, "HSE06": 0.67, "DD-RSH-CAM": 0.68}, {"member": "Fe", "r²SCAN": 1.54, "HSE06": 1.18, "DD-RSH-CAM": 1.35}, {"member": "Co", "note": "It isn't settled in DD-RSH-CAM.", "r²SCAN": 0.86, "HSE06": 0.53}, {"member": "Ni", "note": "It isn't settled in DD-RSH-CAM.", "r²SCAN": 1.15, "HSE06": 0.78}, {"member": "Cu", "note": "It isn't settled in r²SCAN.", "HSE06": 0.75, "DD-RSH-CAM": 0.63}, {"member": "Zn", "note": "It rests on a trapped carrier's orbital in r²SCAN. A spread carrier makes it less sure in HSE06. It isn't settled in DD-RSH-CAM.", "r²SCAN": 0.5, "HSE06": 0.42}, {"member": "Ga", "note": "None was found in each method."}, {"member": "Ge", "note": "None is counted, though there may be one, in each method."}, {"member": "As", "note": "None was found in each method."}, {"member": "Sr", "note": "It rests on a trapped carrier's orbital in r²SCAN.", "r²SCAN": 1.07, "HSE06": 0.97, "DD-RSH-CAM": 1.12}, {"member": "Y", "note": "None was found in DD-RSH-CAM. None is counted, though there may be one, in r²SCAN. It isn't settled in HSE06. It has no larger supercell."}, {"member": "Zr", "note": "None is counted, though there may be one, in each method."}, {"member": "Nb", "note": "None was found in each method."}, {"member": "Mo", "r²SCAN": 2.18, "HSE06": 2.08, "DD-RSH-CAM": 2.17}, {"member": "Ru", "r²SCAN": 1.93, "HSE06": 1.81, "DD-RSH-CAM": 1.86}, {"member": "Rh", "note": "It has no larger supercell.", "r²SCAN": 1.67, "HSE06": 1.54, "DD-RSH-CAM": 1.46}, {"member": "Pd", "r²SCAN": 1.22, "HSE06": 1.08, "DD-RSH-CAM": 1.18}, {"member": "Ag", "note": "It isn't settled in r²SCAN.", "HSE06": 0.88, "DD-RSH-CAM": 1.02}, {"member": "Cd", "note": "It rests on a trapped carrier's orbital in r²SCAN. A spread carrier makes it less sure in HSE06. It isn't settled in DD-RSH-CAM.", "r²SCAN": 0.64, "HSE06": 0.58}, {"member": "In", "note": "None was found in each method."}, {"member": "Sn", "note": "None is counted, though there may be one, in each method."}, {"member": "Sb", "note": "None was found in each method."}, {"member": "Ba", "r²SCAN": 1.42, "HSE06": 1.29, "DD-RSH-CAM": 1.44}, {"member": "Ce", "note": "None was found in each method."}, {"member": "Gd", "note": "None was found in HSE06 and DD-RSH-CAM. None is counted, though there may be one, in r²SCAN. Its 4f electrons are held in the core. It has no larger supercell."}, {"member": "Er", "note": "None is counted, though there may be one, in r²SCAN. It isn't settled in HSE06 and DD-RSH-CAM. Its 4f electrons are held in the core. It has no larger supercell."}, {"member": "Ta", "note": "None was found in each method."}, {"member": "W", "r²SCAN": 2.21, "HSE06": 2.24, "DD-RSH-CAM": 2.41}, {"member": "Re", "note": "None was found in r²SCAN.", "HSE06": 2.26, "DD-RSH-CAM": 2.38}, {"member": "Ir", "r²SCAN": 1.64, "HSE06": 1.57, "DD-RSH-CAM": 1.63}, {"member": "Pt", "r²SCAN": 1.31, "HSE06": 1.2, "DD-RSH-CAM": 1.29}, {"member": "Au", "r²SCAN": 1.13, "HSE06": 0.99, "DD-RSH-CAM": 1.12}, {"member": "Pb", "note": "None is counted, though there may be one, in r²SCAN and HSE06.", "DD-RSH-CAM": 2.48}, {"member": "Bi", "note": "None was found in each method."}], "agreement": {"margin": 0.05, "all methods": {"on_each_member's_sign": {"agree": 29, "disagree": 0}, "on_each_pair's_order": {"agree": 330, "disagree": 6, "too_close_to_tell": 28}}, "DD-RSH-CAM against HSE06": {"on_each_member's_sign": {"agree": 23, "disagree": 0}, "on_each_pair's_order": {"agree": 232, "disagree": 4, "too_close_to_tell": 17}, "mean_difference": 0.0809, "mean_absolute_difference_as_percent_of_the_mean_size": 8.3, "mean_absolute_difference_in_changes_between_members_as_percent_of_their_mean_size": 15.9}, "r²SCAN against HSE06": {"on_each_member's_sign": {"agree": 22, "disagree": 0}, "on_each_pair's_order": {"agree": 213, "disagree": 2, "too_close_to_tell": 16}, "mean_difference": 0.147, "mean_absolute_difference_as_percent_of_the_mean_size": 13.3, "mean_absolute_difference_in_changes_between_members_as_percent_of_their_mean_size": 17.6}}}, {"quantity": "formation energy from the elements at 0 K, with the Fermi level in mid-gap, in eV", "methods_and_checks": ["The guest comes from its element at 0 K, and any atom that it replaces returns to its own, so no compound limits their chemical potentials. The Fermi level is in the middle of HSE06's gap, and each method has its own lowest charge there. The elements have r²SCAN's structures and magnetic orders in each method, but for weak moments and moves worth under 0.05 eV, and any change that r²SCAN found in a larger supercell is added in each. Unless it's noted otherwise, the r²SCAN and rev-vdW-DF2 values are VASP's, shifted by our DFT code's difference from it on single points in r²SCAN. The HSE06 value comes from the same code and supercells as its levels, with no dispersion forces. The rev-vdW-DF2 value comes from single points in VASP on r²SCAN's structures and spins, at each charge within 0.5 eV of the lowest in r²SCAN. HSE06's and rev-vdW-DF2's formation energies haven't been checked against measurements."], "members": [{"member": "Li", "note": "The charge in mid-gap is −1 in r²SCAN, −2 in HSE06. In HSE06 and DD-RSH-CAM a state came from a start with a further trapped hole, which r²SCAN wasn't given.", "r²SCAN": 2.45, "HSE06": 2.52}, {"member": "Be", "r²SCAN": 1.28, "HSE06": 1.25, "rev-vdW-DF2": 1.05}, {"member": "B", "r²SCAN": 2.03, "HSE06": 2.04, "rev-vdW-DF2": 1.74}, {"member": "C", "note": "It was also given starting structures that our other runs suggested, which other members may have lacked.", "HSE06": 5.08}, {"member": "Na", "note": "It was also given starting structures that our other runs suggested, which other members may have lacked.", "r²SCAN": 3.41, "HSE06": 3.81}, {"member": "Mg", "r²SCAN": 0.89, "HSE06": 0.95, "rev-vdW-DF2": 0.89}, {"member": "Si", "note": "It has no larger supercell.", "r²SCAN": 1.02, "HSE06": 1.03, "rev-vdW-DF2": 0.96}, {"member": "K", "r²SCAN": 4.61, "HSE06": 4.92}, {"member": "Ca", "r²SCAN": 1.22, "HSE06": 1.33, "rev-vdW-DF2": 1.22}, {"member": "Sc", "note": "HSE06's value rests on elemental Sc, and a hybrid is poorly suited to a metal with partly filled d bands.", "r²SCAN": -0.31, "HSE06": -0.33, "rev-vdW-DF2": -0.1}, {"member": "Ti", "note": "The charge in mid-gap is +1 in r²SCAN, 0 in HSE06, +1 in rev-vdW-DF2. HSE06's value rests on elemental Ti, and a hybrid is poorly suited to a metal with partly filled d bands.", "r²SCAN": 0.7, "HSE06": 0.63, "rev-vdW-DF2": 0.89}, {"member": "V", "note": "HSE06's value rests on elemental V, and a hybrid is poorly suited to a metal with partly filled d bands.", "r²SCAN": 1.16, "HSE06": 0.62, "rev-vdW-DF2": 1.7}, {"member": "Cr", "note": "HSE06's value rests on elemental Cr, and a hybrid is poorly suited to a magnetic metal.", "r²SCAN": 1.96, "HSE06": 1.93, "rev-vdW-DF2": 2.26}, {"member": "Mn", "note": "HSE06's value rests on elemental Mn, and a hybrid is poorly suited to a magnetic metal.", "r²SCAN": 1.32, "HSE06": 0.78, "rev-vdW-DF2": 1.94}, {"member": "Fe", "note": "HSE06's value rests on elemental Fe, and a hybrid is poorly suited to a magnetic metal.", "r²SCAN": 2.1, "HSE06": 1.76, "rev-vdW-DF2": 2.39}, {"member": "Co", "note": "HSE06's value rests on elemental Co, and a hybrid is poorly suited to a magnetic metal.", "r²SCAN": 2.21, "HSE06": 1.45, "rev-vdW-DF2": 2.54}, {"member": "Ni", "note": "The charge in mid-gap is 0 in r²SCAN, −1 in HSE06, 0 in rev-vdW-DF2. HSE06's value rests on elemental Ni, and a hybrid is poorly suited to a magnetic metal.", "r²SCAN": 2.46, "HSE06": 1.96, "rev-vdW-DF2": 2.51}, {"member": "Cu", "r²SCAN": 2.78, "HSE06": 2.94}, {"member": "Zn", "r²SCAN": 1.29, "HSE06": 1.28, "rev-vdW-DF2": 1.26}, {"member": "Ga", "r²SCAN": 0.47, "HSE06": 0.45, "rev-vdW-DF2": 0.52}, {"member": "Ge", "r²SCAN": 1.36, "HSE06": 1.33, "rev-vdW-DF2": 1.28}, {"member": "As", "r²SCAN": 2.85, "HSE06": 2.9, "rev-vdW-DF2": 2.62}, {"member": "Sr", "r²SCAN": 2.03, "HSE06": 2.11, "rev-vdW-DF2": 2.01}, {"member": "Y", "note": "HSE06's value rests on elemental Y, and a hybrid is poorly suited to a metal with partly filled d bands. It has no larger supercell.", "r²SCAN": 0.05, "HSE06": 0.06, "rev-vdW-DF2": 0.29}, {"member": "Zr", "note": "HSE06's value rests on elemental Zr, and a hybrid is poorly suited to a metal with partly filled d bands.", "r²SCAN": 0.46, "HSE06": 0.58, "rev-vdW-DF2": 0.75}, {"member": "Nb", "note": "The charge in mid-gap is 0 in r²SCAN, 0 in HSE06, +1 in rev-vdW-DF2. HSE06's value rests on elemental Nb, and a hybrid is poorly suited to a metal with partly filled d bands.", "r²SCAN": 2.04, "HSE06": 2.02, "rev-vdW-DF2": 2.39}, {"member": "Mo", "note": "HSE06's value rests on elemental Mo, and a hybrid is poorly suited to a metal with partly filled d bands.", "r²SCAN": 2.66, "HSE06": 2.8, "rev-vdW-DF2": 3.04}, {"member": "Ru", "note": "The charge in mid-gap is +1 in r²SCAN, 0 in HSE06, +1 in rev-vdW-DF2. HSE06's value rests on elemental Ru, and a hybrid is poorly suited to a metal with partly filled d bands.", "r²SCAN": 2.58, "HSE06": 2.48, "rev-vdW-DF2": 2.68}, {"member": "Rh", "note": "HSE06's value rests on elemental Rh, and a hybrid is poorly suited to a metal with partly filled d bands. It has no larger supercell.", "r²SCAN": 2.34, "HSE06": 2.08, "rev-vdW-DF2": 2.28}, {"member": "Pd", "note": "The charge in mid-gap is 0 in r²SCAN, −1 in HSE06, 0 in rev-vdW-DF2. HSE06's value rests on elemental Pd, and a hybrid is poorly suited to a metal with partly filled d bands.", "r²SCAN": 2.94, "HSE06": 2.8, "rev-vdW-DF2": 2.75}, {"member": "Ag", "r²SCAN": 3.41, "HSE06": 3.56}, {"member": "Cd", "r²SCAN": 1.87, "HSE06": 1.89, "rev-vdW-DF2": 1.9}, {"member": "In", "r²SCAN": 0.86, "HSE06": 0.92, "rev-vdW-DF2": 1.08}, {"member": "Sn", "r²SCAN": 1.33, "HSE06": 1.33, "rev-vdW-DF2": 1.34}, {"member": "Sb", "note": "The charge in mid-gap is +2 in r²SCAN, +2 in HSE06, +1 in rev-vdW-DF2.", "r²SCAN": 2.89, "HSE06": 2.88, "rev-vdW-DF2": 2.88}, {"member": "Ba", "r²SCAN": 2.6, "HSE06": 2.75, "rev-vdW-DF2": 2.43}, {"member": "Ce", "note": "HSE06's value rests on elemental Ce, and a hybrid is poorly suited to a metal with partly filled d bands.", "r²SCAN": 0.64, "HSE06": -0.14, "rev-vdW-DF2": 1.19}, {"member": "Gd", "note": "The 4f electrons of Gd are held in the core, in the metal too, which may move all these values alike by some tenths of an eV. Its 4f electrons are held in the core. It has no larger supercell.", "r²SCAN": 0.2, "HSE06": 0.25, "rev-vdW-DF2": 0.51}, {"member": "Er", "note": "The 4f electrons of Er are held in the core, in the metal too, which may move all these values alike by some tenths of an eV. Its 4f electrons are held in the core. It has no larger supercell.", "r²SCAN": 0.01, "HSE06": 0.07, "rev-vdW-DF2": 0.32}, {"member": "Ta", "note": "HSE06's value rests on elemental Ta, and a hybrid is poorly suited to a metal with partly filled d bands.", "r²SCAN": 2.33, "HSE06": 2.42, "rev-vdW-DF2": 2.61}, {"member": "W", "note": "HSE06's value rests on elemental W, and a hybrid is poorly suited to a metal with partly filled d bands.", "r²SCAN": 3.31, "HSE06": 3.52, "rev-vdW-DF2": 3.56}, {"member": "Re", "note": "HSE06's value rests on elemental Re, and a hybrid is poorly suited to a metal with partly filled d bands.", "r²SCAN": 3.43, "HSE06": 3.44, "rev-vdW-DF2": 3.52}, {"member": "Ir", "note": "HSE06's value rests on elemental Ir, and a hybrid is poorly suited to a metal with partly filled d bands.", "r²SCAN": 2.77, "HSE06": 2.67, "rev-vdW-DF2": 2.75}, {"member": "Pt", "note": "HSE06's value rests on elemental Pt, and a hybrid is poorly suited to a metal with partly filled d bands.", "r²SCAN": 2.64, "HSE06": 2.6, "rev-vdW-DF2": 2.56}, {"member": "Au", "r²SCAN": 3.2, "HSE06": 3.24, "rev-vdW-DF2": 3.06}, {"member": "Pb", "r²SCAN": 2.18, "HSE06": 2.23, "rev-vdW-DF2": 2.32}, {"member": "Bi", "r²SCAN": 3.11, "HSE06": 3.18, "rev-vdW-DF2": 3.03}], "agreement": {"margin": 0.1, "all methods": {"on_each_member's_sign": {"agree": 42, "disagree": 1, "too_close_to_tell": 3}, "on_each_pair's_order": {"agree": 888, "disagree": 61, "too_close_to_tell": 86}}, "r²SCAN against HSE06": {"on_each_member's_sign": {"agree": 43, "disagree": 1, "too_close_to_tell": 2}, "on_each_pair's_order": {"agree": 934, "disagree": 26, "too_close_to_tell": 75}, "mean_difference": 0.0402, "mean_absolute_difference_as_percent_of_the_mean_size": 7.7, "mean_absolute_difference_in_changes_between_members_as_percent_of_their_mean_size": 17.5}, "rev-vdW-DF2 against HSE06": {"on_each_member's_sign": {"agree": 37, "disagree": 1, "too_close_to_tell": 3}, "on_each_pair's_order": {"agree": 691, "disagree": 53, "too_close_to_tell": 76}, "mean_difference": 0.18, "mean_absolute_difference_as_percent_of_the_mean_size": 15.9, "mean_absolute_difference_in_changes_between_members_as_percent_of_their_mean_size": 32.5}}}, {"quantity": "its charge with the Fermi level in mid-gap", "methods_and_checks": ["Each member is one guest atom in a supercell at one k-point, corrected for the cell's size, and usually by a larger cell in r²SCAN, which in narrow gaps has four. With VASP its structures were searched for in PBEsol and relaxed in r²SCAN, with rVV10 where that is named. The hybrids HSE06 and DD-RSH-CAM, in our DFT code, start mainly from those and from each other's, and r²SCAN's levels are set against HSE06's band edges, so the three aren't independent. Spin–orbit coupling is left out. Where an element has several sites, members may be on different ones. A value that isn't settled is left out, and the members' own records have further doubts. On 104 measured levels r²SCAN was 14% of the gap off on average, which passed our mark. It missed on 3d metals on a site and in Ge. On 105 measured levels HSE06 was 13% of the gap off on average, which passed our mark. It missed on 3d metals on a site, on interstitials and in Ge. On 98 measured levels DD-RSH-CAM was 16% of the gap off on average, which passed our mark. It missed on 3d metals on a site, on interstitials, in Ge, on single acceptors, on interstitial hydrogen and on 3d metals. The tests of the method as it's run here weren't blind: the calculation, and our rules for which values count, were refined after results on those cases had been seen, though nothing was fitted to them. In earlier blind tests against measurement, all three passed our mark on hydrogen and missed it on single donors, and r²SCAN passed it on 3d metals and missed it on single acceptors. In the tallies, a charge of 0 or two equal charges count as too close to tell."], "members": [{"member": "Li", "note": "In HSE06 and DD-RSH-CAM a state came from a start with a further trapped hole, which r²SCAN wasn't given.", "r²SCAN": -1.0, "HSE06": -2.0, "DD-RSH-CAM": -2.0}, {"member": "Be", "r²SCAN": -1.0, "HSE06": -1.0}, {"member": "B", "r²SCAN": 0.0, "HSE06": 0.0, "DD-RSH-CAM": 0.0}, {"member": "C", "note": "It was also given starting structures that our other runs suggested, which other members may have lacked.", "HSE06": 1.0, "DD-RSH-CAM": 1.0}, {"member": "Na", "note": "It was also given starting structures that our other runs suggested, which other members may have lacked.", "r²SCAN": -1.0, "HSE06": -1.0, "DD-RSH-CAM": -1.0}, {"member": "Mg", "r²SCAN": -1.0, "HSE06": -1.0}, {"member": "Si", "note": "It has no larger supercell.", "r²SCAN": 1.0, "HSE06": 1.0, "DD-RSH-CAM": 1.0}, {"member": "K", "r²SCAN": -1.0, "HSE06": -1.0, "DD-RSH-CAM": -1.0}, {"member": "Ca", "r²SCAN": -1.0, "HSE06": -1.0, "DD-RSH-CAM": -1.0}, {"member": "Sc", "r²SCAN": 0.0, "HSE06": 0.0, "DD-RSH-CAM": 0.0}, {"member": "Ti", "r²SCAN": 1.0, "HSE06": 0.0, "DD-RSH-CAM": 0.0}, {"member": "V", "r²SCAN": 0.0, "HSE06": 0.0, "DD-RSH-CAM": 0.0}, {"member": "Cr", "r²SCAN": 0.0, "HSE06": 0.0, "DD-RSH-CAM": -1.0}, {"member": "Mn", "r²SCAN": -1.0, "HSE06": -1.0, "DD-RSH-CAM": -1.0}, {"member": "Fe", "r²SCAN": 0.0, "HSE06": 0.0, "DD-RSH-CAM": 0.0}, {"member": "Co", "r²SCAN": -1.0, "HSE06": -1.0}, {"member": "Ni", "r²SCAN": 0.0, "HSE06": -1.0}, {"member": "Cu", "r²SCAN": -1.0, "HSE06": -1.0, "DD-RSH-CAM": -1.0}, {"member": "Zn", "r²SCAN": -1.0, "HSE06": -1.0}, {"member": "Ga", "r²SCAN": 0.0, "HSE06": 0.0, "DD-RSH-CAM": 0.0}, {"member": "Ge", "r²SCAN": 1.0, "HSE06": 1.0, "DD-RSH-CAM": 1.0}, {"member": "As", "r²SCAN": 1.0, "HSE06": 1.0, "DD-RSH-CAM": 1.0}, {"member": "Sr", "r²SCAN": -1.0, "HSE06": -1.0, "DD-RSH-CAM": -1.0}, {"member": "Y", "note": "It has no larger supercell.", "r²SCAN": 0.0, "HSE06": 0.0, "DD-RSH-CAM": 0.0}, {"member": "Zr", "r²SCAN": 1.0, "HSE06": 1.0, "DD-RSH-CAM": 1.0}, {"member": "Nb", "r²SCAN": 0.0, "HSE06": 0.0, "DD-RSH-CAM": 0.0}, {"member": "Mo", "r²SCAN": 1.0, "HSE06": 1.0, "DD-RSH-CAM": 1.0}, {"member": "Ru", "r²SCAN": 1.0, "HSE06": 0.0, "DD-RSH-CAM": 0.0}, {"member": "Rh", "note": "It has no larger supercell.", "r²SCAN": 0.0, "HSE06": 0.0, "DD-RSH-CAM": 0.0}, {"member": "Pd", "r²SCAN": 0.0, "HSE06": -1.0, "DD-RSH-CAM": -1.0}, {"member": "Ag", "r²SCAN": -1.0, "HSE06": -1.0, "DD-RSH-CAM": -1.0}, {"member": "Cd", "r²SCAN": -1.0, "HSE06": -1.0}, {"member": "In", "r²SCAN": 0.0, "HSE06": 0.0, "DD-RSH-CAM": 0.0}, {"member": "Sn", "r²SCAN": 1.0, "HSE06": 1.0, "DD-RSH-CAM": 1.0}, {"member": "Sb", "r²SCAN": 2.0, "HSE06": 2.0, "DD-RSH-CAM": 2.0}, {"member": "Ba", "r²SCAN": 0.0, "HSE06": 0.0, "DD-RSH-CAM": 0.0}, {"member": "Ce", "r²SCAN": 0.0, "HSE06": 0.0, "DD-RSH-CAM": 0.0}, {"member": "Gd", "note": "Its 4f electrons are held in the core. It has no larger supercell.", "r²SCAN": 0.0, "HSE06": 0.0, "DD-RSH-CAM": 0.0}, {"member": "Er", "note": "Its 4f electrons are held in the core. It has no larger supercell.", "r²SCAN": 0.0, "HSE06": 0.0}, {"member": "Ta", "r²SCAN": 1.0, "HSE06": 1.0, "DD-RSH-CAM": 1.0}, {"member": "W", "r²SCAN": 1.0, "HSE06": 1.0, "DD-RSH-CAM": 1.0}, {"member": "Re", "r²SCAN": 0.0, "HSE06": 0.0, "DD-RSH-CAM": 0.0}, {"member": "Ir", "r²SCAN": 0.0, "HSE06": 0.0, "DD-RSH-CAM": 0.0}, {"member": "Pt", "r²SCAN": 0.0, "HSE06": 0.0, "DD-RSH-CAM": 0.0}, {"member": "Au", "r²SCAN": -1.0, "HSE06": -1.0, "DD-RSH-CAM": -1.0}, {"member": "Pb", "r²SCAN": 1.0, "HSE06": 1.0, "DD-RSH-CAM": 1.0}, {"member": "Bi", "r²SCAN": 1.0, "HSE06": 1.0, "DD-RSH-CAM": 1.0}], "agreement": {"all methods": {"on_each_member's_sign": {"agree": 26, "disagree": 0, "too_close_to_tell": 21}, "on_each_pair's_order": {"agree": 668, "disagree": 0, "too_close_to_tell": 406}}, "r²SCAN against HSE06": {"on_each_member's_sign": {"agree": 25, "disagree": 0, "too_close_to_tell": 21}, "on_each_pair's_order": {"agree": 647, "disagree": 0, "too_close_to_tell": 388}, "mean_difference": 0.109, "mean_absolute_difference_as_percent_of_the_mean_size": 17.2, "mean_absolute_difference_in_changes_between_members_as_percent_of_their_mean_size": 21.5}, "DD-RSH-CAM against HSE06": {"on_each_member's_sign": {"agree": 22, "disagree": 0, "too_close_to_tell": 18}, "on_each_pair's_order": {"agree": 527, "disagree": 0, "too_close_to_tell": 253}, "mean_difference": -0.025, "mean_absolute_difference_as_percent_of_the_mean_size": 4.2, "mean_absolute_difference_in_changes_between_members_as_percent_of_their_mean_size": 5.5}}}, {"quantity": "the distance from the guest to its nearest atom at that charge, in Å", "methods_and_checks": ["It is VASP's, in the first supercell, after a search in PBEsol, and wasn't checked against measurement. Each functional relaxes from the last one's structure, and stops once it's predicted to gain under 8 meV more (16 in r²SCAN, after its first step), so distances may be a few hundredths of an Å off its own minimum, or still the last one's."], "members": [{"member": "Li", "note": "In HSE06 and DD-RSH-CAM a state came from a start with a further trapped hole, which r²SCAN wasn't given.", "r²SCAN": 2.37}, {"member": "Be", "r²SCAN": 2.24}, {"member": "B", "r²SCAN": 2.09}, {"member": "Na", "note": "It was also given starting structures that our other runs suggested, which other members may have lacked.", "r²SCAN": 2.58}, {"member": "Mg", "r²SCAN": 2.46}, {"member": "Si", "note": "It has no larger supercell.", "r²SCAN": 2.3}, {"member": "K", "r²SCAN": 2.7}, {"member": "Ca", "r²SCAN": 2.63}, {"member": "Sc", "r²SCAN": 2.51}, {"member": "Ti", "r²SCAN": 2.41}, {"member": "V", "r²SCAN": 2.39}, {"member": "Cr", "r²SCAN": 2.37}, {"member": "Mn", "r²SCAN": 2.41}, {"member": "Fe", "r²SCAN": 2.35}, {"member": "Co", "r²SCAN": 2.31}, {"member": "Ni", "r²SCAN": 2.29}, {"member": "Cu", "r²SCAN": 2.31}, {"member": "Zn", "r²SCAN": 2.35}, {"member": "Ga", "r²SCAN": 2.38}, {"member": "Ge", "r²SCAN": 2.37}, {"member": "As", "r²SCAN": 2.42}, {"member": "Sr", "r²SCAN": 2.71}, {"member": "Y", "note": "It has no larger supercell.", "r²SCAN": 2.61}, {"member": "Zr", "r²SCAN": 2.51}, {"member": "Nb", "r²SCAN": 2.46}, {"member": "Mo", "r²SCAN": 2.39}, {"member": "Ru", "r²SCAN": 2.3}, {"member": "Rh", "note": "It has no larger supercell.", "r²SCAN": 2.3}, {"member": "Pd", "r²SCAN": 2.37}, {"member": "Ag", "r²SCAN": 2.44}, {"member": "Cd", "r²SCAN": 2.5}, {"member": "In", "r²SCAN": 2.49}, {"member": "Sn", "r²SCAN": 2.5}, {"member": "Sb", "r²SCAN": 2.5}, {"member": "Ba", "r²SCAN": 2.81}, {"member": "Ce", "r²SCAN": 2.67}, {"member": "Gd", "note": "Its 4f electrons are held in the core. It has no larger supercell.", "r²SCAN": 2.63}, {"member": "Er", "note": "Its 4f electrons are held in the core. It has no larger supercell.", "r²SCAN": 2.58}, {"member": "Ta", "r²SCAN": 2.43}, {"member": "W", "r²SCAN": 2.38}, {"member": "Re", "r²SCAN": 2.32}, {"member": "Ir", "r²SCAN": 2.3}, {"member": "Pt", "r²SCAN": 2.35}, {"member": "Au", "r²SCAN": 2.42}, {"member": "Pb", "r²SCAN": 2.55}, {"member": "Bi", "r²SCAN": 2.64}]}]}